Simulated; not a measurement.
{"formula": "Ba4RhAsI2", "space_group": "P2/m", "property": "effective masses", "method": {"name": "r²SCAN+rVV10 without spin–orbit coupling or phonons, as the bare bands' conductivity masses, averaged over each edge's carriers at 300 K", "program": "The DFT code and BoltzTraP2 26.3.1", "known_error": "We have no test on the edges of a gap that may lie between d levels, whose masses depend strongly on the functional."}, "notes": ["A carrier's mass is the harmonic mean over directions.", "The distance to the next band is the least at one k-point, among the states within 0.1 eV of the edge.", "Coordinates of k are in the reciprocal axes of the conventional cell."], "caution": "The crystal's structure or ground state is in some doubt; see the notes after the results.", "structure": {"cell": {"a": 8.074, "b": 4.686, "c": 8.704, "beta": 108.13}, "sites": [["Ba", "2m", 0.2531, 0, 0.8009], ["Ba", "2n", 0.2271, 0.5, 0.1985], ["Rh", "1a", 0, 0, 0], ["As", "1e", 0.5, 0.5, 0], ["I", "1f", 0, 0.5, 0.5], ["I", "1g", 0.5, 0, 0.5]], "relaxed_in": "r²SCAN+rVV10", "starting_structure": "a calculated one from the Alexandria database"}, "values": {"electron_mass_mₑ": 0.58, "electron_masses_by_direction_mₑ": {"along [101]": 0.33, "along b": 0.48, "at 4° from [10−1]": 9.9}, "electron_density_of_states_mass_mₑ": 1.3, "effective_density_of_conduction_states_at_300_K_per_cm3": 3.9e+19, "conduction_bottom_at": "near k = (0.28, 0, 0.24)", "distance_to_the_next_conduction_band_eV": 0.58, "hole_mass_mₑ": 2.8, "hole_masses_by_direction_mₑ": {"along b": 1.2, "at 16° from c": 6.2, "at 16° from the normal to the bc plane": 9.9}, "hole_density_of_states_mass_mₑ": 3.4, "effective_density_of_valence_states_at_300_K_per_cm3": 1.6e+20, "valence_top_at": "zone-boundary point k = (0.5, 0.5, 0)", "distance_to_the_next_valence_band_eV": 0.19}, "ground_state": {"method": "r²SCAN+rVV10", "program": "dft", "energy_above_hull_meV_per_atom": 0, "magnetic_order": "none"}, "notes_on_the_results": {"notes": ["The remaining notes are on the crystal's structure and ground state.", "In our tests on compounds of Rh, Ir, Pd, Pt or Au with oxygen or a halogen, so narrow a gap in r²SCAN+rVV10 was typically 45 to 65% narrower than HSE06's, which may itself be too wide."]}, "run_times": {"this_property": ["r²SCAN+rVV10 single point with band energies, 6 runs (8 atoms, 32 k-points): from 7 s (bands at 52 k-points) to 31 s (bands at 320 k-points) on 16 vCPUs (Intel Xeon), summing to 1.7 min.", "r²SCAN+rVV10 single point with band energies (8 atoms, 32 k-points, bands at 1 k-point): 9 s on 4 vCPUs (Intel Xeon).", "BoltzTraP2, band interpolation and Boltzmann transport (8 atoms, 7 bands, 825 irreducible k-points): 25 s on 4 vCPUs (Intel Xeon).", "Together these used 29 vCPU-minutes."]}}